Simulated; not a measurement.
{"material": "amorphous Co₇₉Fe₁₁Y₁₀", "nominal_atomic_percent": {"Co": 79.0, "Fe": 11.0, "Y": 10.0}, "how_its_cells_were_made": "The learned potential PET-OMat-S 1.0 cooled 4 melts of about 100 atoms (starting temperature 1600 to 1800 K) at 13 to 14 K/ps, with its pressure corrected to DFT's, to 45% of their starting temperature, and then to 300 K in a few ps. VASP, in r²SCAN at one k-point, with collinear spin from a ferromagnetic start, then relaxed each glass's atoms and volume at 0 K. So fast a quench leaves more disorder than a real glass has, and the composition may really crystallise or unmix.", "cell": "Number 3 of 4. One cell's values scatter about the glass's.", "atoms_in_the_cell": {"Co": 78, "Fe": 11, "Y": 10}, "structure": {"method": "A learned potential's quench, relaxed in r²SCAN by VASP.", "cubic_cell_side_angstrom": 10.842, "positions_angstrom": {"Co": [[10.72, 3.55, 4.06], [10.67, 9.68, 10.35], [6.11, 6.86, 4.13], [6.86, 10.04, 7.01], [1.97, 2.88, 2.86], [7.53, 3.45, 7.75], [1.0, 8.63, 6.35], [8.33, 4.64, 9.7], [0.5, 4.42, 1.66], [2.33, 0.19, 9.81], [3.73, 9.96, 1.11], [1.62, 5.16, 3.67], [10.74, 8.79, 2.08], [0.86, 6.56, 7.83], [8.62, 4.2, 1.24], [6.0, 2.61, 2.88], [4.41, 2.24, 6.02], [4.83, 8.9, 7.35], [3.78, 1.73, 1.27], [3.82, 10.39, 3.64], [5.87, 8.99, 5.04], [1.18, 9.84, 4.25], [5.23, 2.83, 8.15], [4.92, 8.58, 2.82], [3.94, 1.81, 3.7], [5.63, 6.55, 1.83], [9.82, 10.77, 3.39], [6.6, 1.43, 6.56], [7.16, 0.08, 0.32], [7.5, 6.18, 0.61], [10.56, 10.75, 5.82], [7.56, 5.36, 5.26], [8.62, 1.98, 0.1], [1.09, 2.58, 8.89], [0.28, 2.29, 6.62], [10.43, 4.57, 8.16], [9.01, 1.66, 4.83], [2.21, 6.37, 5.68], [5.9, 4.92, 6.9], [9.41, 10.75, 1.13], [5.58, 0.29, 2.03], [9.19, 3.75, 6.03], [8.41, 5.79, 7.5], [1.03, 7.5, 4.11], [7.99, 7.76, 5.34], [2.93, 7.62, 7.61], [7.9, 1.31, 2.38], [2.41, 0.55, 5.41], [4.95, 0.34, 10.43], [0.6, 1.43, 4.25], [3.19, 8.72, 5.24], [2.43, 6.79, 9.84], [6.51, 9.37, 9.17], [10.32, 3.59, 10.57], [8.83, 0.86, 7.09], [2.16, 3.02, 5.28], [2.67, 1.62, 7.51], [1.38, 4.75, 9.94], [8.43, 3.41, 3.47], [6.27, 0.61, 4.29], [1.28, 8.76, 8.83], [10.8, 1.2, 10.37], [8.4, 8.88, 10.67], [6.68, 7.43, 7.16], [9.95, 8.7, 4.61], [8.18, 10.28, 5.11], [1.51, 6.66, 1.79], [4.63, 10.78, 5.88], [6.83, 4.86, 2.77], [5.76, 8.86, 0.45], [6.82, 3.09, 5.07], [7.74, 7.11, 9.39], [1.64, 2.68, 0.43], [6.9, 1.17, 8.88], [4.7, 0.41, 8.19], [2.69, 10.08, 7.37], [10.17, 6.63, 6.05], [10.15, 2.3, 2.07]], "Fe": [[3.8, 9.1, 9.56], [9.47, 2.4, 8.65], [0.44, 0.21, 8.11], [3.48, 2.32, 9.74], [1.74, 8.69, 0.31], [3.49, 6.83, 3.47], [8.84, 0.07, 9.38], [0.58, 4.68, 5.98], [4.64, 6.83, 6.08], [3.74, 7.51, 0.87], [2.41, 8.7, 2.67]], "Y": [[4.43, 4.48, 4.43], [3.0, 4.5, 7.67], [3.45, 4.69, 1.16], [6.21, 3.08, 0.09], [9.36, 8.7, 7.69], [5.24, 6.4, 9.35], [10.33, 6.68, 10.56], [1.38, 0.34, 1.81], [9.56, 6.1, 3.22], [7.67, 8.93, 2.57]]}}, "density": {"method": "The volume that VASP's r²SCAN gave after the learned potential's quench.", "known_error": "Against 31 measured amorphous metals it was 3% high on average, and its root-mean-square error in a change was 9%.", "g_per_cm3": 7.95}}